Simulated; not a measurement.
{"formula": "Na2CdGeF8", "space_group": "Cmmm", "property": "refractive index and optical absorption", "method": {"name": "r²SCAN by independent particles, moved to HSE06's gap, without excitons, local fields, phonons or spin–orbit coupling", "program": "dft", "known_error": "In our tests on 54 crystals with direct gaps over 1.2 eV, it missed the refractive index measured below the gap by 3% on average, while Abbe numbers were about a quarter too high, and absorption near the edge was often only half the measured."}, "notes": ["The onsets rest on HSE06's gap, which is too narrow in such halides, and leave out excitons, which lower a real edge and so take back part of that error. In our tests on five, that gap lay from 1.5 eV under the measured edge of absorption to 0.3 above it.", "The remaining notes are on the crystal's structure and ground state.", "The gap of a halide in r²SCAN is typically 25 to 35% too narrow, by our tests."], "structure": {"cell": {"a": 6.861, "b": 7.05, "c": 6.755}, "sites": [["Na", "4k", 0, 0, 0.2558], ["Cd", "2b", 0.5, 0, 0], ["Ge", "2c", 0.5, 0, 0.5], ["F", "4g", 0.2012, 0, 0], ["F", "4h", 0.2388, 0, 0.5], ["F", "8n", 0, 0.3222, 0.3059]], "relaxed_in": "r²SCAN", "starting_structure": "a calculated one from the Alexandria database"}, "values": {"refractive_index_at_long_wavelengths": 1.41, "electronic_permittivity": 1.99, "refractive_index_at_589_nm": 1.42, "refractive_index_at_589_nm_by_polarisation": {"along a": 1.43, "along b": 1.4, "along c": 1.42}, "birefringence_at_long_wavelengths": 0.029, "birefringence_at_589_nm": 0.031, "abbe_number": 85, "onset_of_direct_absorption_at_1_per_μm_eV": 7.12, "onset_above_band_gap_eV": 0.8, "onset_of_direct_absorption_at_10_per_μm_eV": 7.86, "direct_absorption_at_589_nm_per_μm": 0, "efficiency_of_an_ideal_solar_cell_0.5_μm_thick_by_direct_absorption_percent": 0.0}, "ground_state": {"method": "r²SCAN", "program": "dft", "energy_above_hull_meV_per_atom": 65, "magnetic_order": "none"}, "notes_on_the_results": {"notes": ["Every transition is moved up by 1.47 eV, which makes the least direct gap 7.02 eV, as in HSE06. The band gap in HSE06 is 6.32 eV, and without phonons nothing is absorbed between the two.", "The transition across r²SCAN's least direct gap, at Γ, is forbidden or nearly so: its Kane energy 2|p|²/m is under 0.01 eV. The first transition at that point whose mean Kane energy is 1 eV or more lies 0.62 eV higher.", "Some polarisation reaches 1 per μm at 7.06 eV, and at 7.18 eV all of them do, a spread of 0.11 eV. By axis, it is first reached at 7.06 eV along a, 7.16 eV along b and 7.18 eV along c.", "Up to 14 eV, the mean ε₂, smoothed by 0.1 eV, has a peak of 1.0 at 10.8 eV."]}, "run_times": {"this_property": ["HSE06 single point with band energies (12 atoms, 32 k-points, bands at 1 k-point): 22 s on 16 vCPUs (Intel Xeon).", "r²SCAN single point with independent-particle optics (12 atoms, 96 k-points, 48-point k-mesh for the optics, 93 bands, k·p interpolation between the k-points): 56 s on 4 vCPUs (Intel Xeon).", "r²SCAN single point with independent-particle optics (12 atoms, 96 k-points, 1 k-point for the optics, 25 empty bands): 18 s on 4 vCPUs (Intel Xeon).", "Together these used 11 vCPU-minutes."]}}